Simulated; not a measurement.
{"formula": "EuSe2O5", "space_group": "P-1", "property": "Bader charges", "method": {"name": "r²SCAN, with Bader's analysis of the density", "program": "our DFT code", "known_error": "In our tests on over 100 crystals, our DFT code's and VASP's mean charges of an element differed by 0.01 e in the median, and by about 0.3 e at most, in perchlorates, where our DFT code's match a calculation with all the electrons."}, "notes": ["Sites are numbered by element in the order of the structure's list, and are given only where an element's atoms differ by 0.05 e or more.", "A Bader charge is not an oxidation state: in a salt it's usually smaller, and in an alloy it also counts how the atoms share the space.", "Our own script averages the atoms' charges, and gives any maximum of the density on a bond between two like atoms of a non-metal or metalloid to those atoms.", "Electrons between the atoms, as in an electride, count as an atom's unless the density has a maximum there.", "The remaining notes are on the crystal's structure and ground state.", "r²SCAN can make the volume of a compound of divalent Eu 5% too small. It also binds trivalent Eu too weakly, by about 0.6 eV for each Eu atom beyond its usual error, in our test against measurement.", "r²SCAN can choose the wrong magnetic order in a metal."], "caution": "The crystal's structure or ground state is in some doubt; see the notes after the results.", "structure": {"cell": {"a": 6.873, "b": 6.922, "c": 10.825, "alpha": 82.51, "beta": 78.4, "gamma": 77.76}, "sites": [["Eu", "2i", 0.1785, 0.0983, 0.2689], ["Eu", "2i", 0.3025, 0.1475, 0.6029], ["Se", "2i", 0.0908, 0.6588, 0.1145], ["Se", "2i", 0.2115, 0.6481, 0.4624], ["Se", "2i", 0.3733, 0.2242, 0.9332], ["Se", "2i", 0.398, 0.6884, 0.7518], ["O", "2i", 0.0327, 0.2463, 0.4763], ["O", "2i", 0.032, 0.7915, 0.2404], ["O", "2i", 0.1564, 0.4033, 0.8875], ["O", "2i", 0.1777, 0.8432, 0.7374], ["O", "2i", 0.1962, 0.4334, 0.168], ["O", "2i", 0.26, 0.0617, 0.0339], ["O", "2i", 0.3187, 0.8566, 0.4513], ["O", "2i", 0.2868, 0.4973, 0.5864], ["O", "2i", 0.4389, 0.1961, 0.3591], ["O", "2i", 0.4569, 0.1176, 0.7973]], "relaxed_in": "r²SCAN", "starting_structure": "a guess, made by putting other elements into another crystal's structure, and relaxing or resizing it with learned potentials"}, "values": {"mean_charges_e": {"Eu": 1.99, "Se": 1.91, "O": -1.16}, "charges_of_unlike_sites_e": {"Se1": 2.06, "Se2": 2.05, "Se3": 2.04, "Se4": 1.51, "O1": -1.21, "O2": -1.18, "O3": -1.06, "O4": -1.14, "O5": -1.16, "O6": -1.15, "O7": -1.21, "O8": -1.16, "O9": -1.16, "O10": -1.19}, "mean_basin_volumes_Å3": {"Eu": 16.2, "Se": 16.9, "O": 14.5}}, "ground_state": {"method": "r²SCAN", "program": "our DFT code", "energy_above_hull_meV_per_atom": 27, "magnetic_order": "antiferromagnetic"}, "notes_on_the_results": {"notes": ["The remaining notes are on the crystal's structure and ground state.", "The crystal's relaxation moved far from the starting structure.", "Its Eu has a moment of about 6 μB, which marks it as trivalent, or nearly so. The real trivalent ion has no moment in its ground state, since its orbital moment, which is left out here, cancels its spin. r²SCAN also puts its one empty majority-spin 4f level at or just above the Fermi level, which closes any real gap or makes it far too narrow.", "The ground state's Fermi level lies less than 0.1 eV above a gap of about 0.4 eV, with 4 electrons between them for every 64 atoms, and less than 0.1 eV below a gap of about 0.6 eV, with 4 holes between them for every 64 atoms. r²SCAN puts europium's filled 4f states too high, which often closes a gap. In that functional the crystal's electrons nearly fill whole bands, so the real one may well be a semiconductor."]}, "run_times": {"this_property": ["Our DFT code, r²SCAN single point with Bader charges, with its SCF unconverged (64 atoms, 120 k-points, spin-polarised): 13 min on 32 vCPUs (AMD EPYC).", "Our DFT code, r²SCAN single point with Bader charges, out of memory (64 atoms, 120 k-points, spin-polarised): 3 s on 32 vCPUs (AMD EPYC).", "Our DFT code, r²SCAN single point with Bader charges (64 atoms, 120 k-points, spin-polarised): 18 min on 32 vCPUs (AMD EPYC).", "Together these used 17 vCPU-hours."]}}